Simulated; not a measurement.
{"formula": "Cs2KCeF6", "space_group": "Fm-3m", "property": "electric field gradients and quadrupole couplings", "method": {"name": "r²SCAN+U (U = 1 eV on Ce)", "program": "dft", "known_error": "In our tests on 74 crystals, none a known magnet or with a U, 83 quadrupole couplings lay typically 10% from the measured ones, but small ones can be far off, and in four salts with nearly degenerate d orbitals Fe's Mössbauer splittings were mostly 1.6 to 3 times too large."}, "notes": ["The gradients are for atoms at rest. Vzz is the tensor's principal value of largest size.", "Spin–orbit coupling is left out, which can move the gradients at and beside Ce. In our tests it moved some heavy elements' by next to nothing, and Bi's in Bi₂Se₃ by over half.", "The gradients are those of the magnetic state, whose order, uneven filling of the orbitals or slight distortion can give a site a gradient or an asymmetry that the structure's symmetry forbids. Where it makes a site's atoms differ, the largest is given.", "The remaining notes are on the crystal's structure and ground state.", "In our tests on UO₂, CeO₂ and CeF₃, the gap in r²SCAN+U was about 1 to 3 eV too narrow (against the measured gaps in Chen and Kaltsoyannis, J. Phys. Chem. C 126, 11426, 2022; Lukens et al., Chemical Science, 2023; and Itoh et al., Journal of Luminescence, 2009).", "r²SCAN+U can choose the wrong magnetic order, or give one to a crystal that really has none."], "caution": "The crystal's structure or ground state is in some doubt; see the notes after the results.", "values": {"sites": {"Cs": {"Vzz_1e21_V_per_m2": 0.0}, "K": {"Vzz_1e21_V_per_m2": 0.0}, "Ce": {"Vzz_1e21_V_per_m2": 0.0}, "F": {"Vzz_1e21_V_per_m2": -0.96, "asymmetry": 0.0, "Vzz_axis": "along ⟨100⟩ (along its bonds to Ce and K)"}}}, "structure": {"cell": {"a": 9.658}, "sites": [["Cs", "8c", 0.25, 0.25, 0.25], ["K", "4a", 0, 0, 0], ["Ce", "4b", 0.5, 0.5, 0.5], ["F", "24e", 0.2633, 0, 0]], "relaxed_in": "r²SCAN+U (U = 1 eV on Ce)", "starting_structure": "a calculated one from the Materials Project"}, "ground_state": {"method": "r²SCAN+U", "program": "dft", "energy_above_hull_meV_per_atom": 12, "magnetic_order": "ferromagnetic", "kind_of_order_is_decided_in_this_method": false}, "notes_on_the_results": {"notes": ["Among the atoms of F, Vzz lies along 3 different directions.", "By Löwdin's projections, F's p orbital along the axis of Vzz holds 1.87 electrons, and the two across it 1.88 each on average. These counts move charge from anions to cations, so they compare only between sites with like neighbours, and to about 0.03 electron. In our tests an imbalance of under 0.2 electron followed the gradient poorly.", "The remaining notes are on the crystal's structure and ground state.", "Another structure of this formula, one from Alexandria in space group P-1, lies 10 meV per atom below the crystal.", "The magnetic order is undecided, since the lowest states are too close to rank with confidence.", "The electrons with a U may settle in several states, and this is the lowest that a search found in this cell."]}, "run_times": {"this_property": ["r²SCAN+U single point with electric field gradients (10 atoms, 6×6×6 k-mesh, spin-polarised): 17 s on 4 vCPUs (AMD EPYC).", "r²SCAN+U single point (10 atoms, 6×6×6 k-mesh, spin-polarised): 17 s on 4 vCPUs (AMD EPYC).", "Together these used 2.3 vCPU-minutes."]}}